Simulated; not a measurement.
{"formula": "MoNi5Pt6", "space_group": "Cmmm", "property": "orbital make-up of the electronic states", "method": {"name": "r²SCAN, with Löwdin's projections of the states", "program": "our DFT code", "known_error": "In our tests on 61 crystals, our DFT code and VASP agreed within 0.05 eV on a centre and 1 point on a share nine times in ten, but another choice of orbitals often changes a share by 10 to 60% of itself, and typically moves a centre by 0.1 eV, or by 0.3 for an early metal's d and 0.7 for a metal's p."}, "notes": ["Our DFT code projects the states on free atoms' orbitals, made orthogonal by Löwdin's method, and our own script averages over energy, so counts and shares are approximate.", "A shell's centre is the mean energy of the middle 80% of its filled states, over all its element's atoms, and its marks are the means around their 10% and 90% points. Its count includes its share of the bonds, so a formally empty shell has one too.", "Energies are from the Fermi level, and states are counted down to −12 eV, or −17 for Mo 4d. A shell may have gaps between its marks, so its centre is a mean and needn't be a level. Weight in a distant band can pull a mark far out, and the centre too.", "Densities of states are of both spins, and are converged to about 5%, except beside narrow peaks and in dips. Those at the Fermi level are averaged over about 0.1 eV, so beside a steep edge they take in its tail.", "The rest of the states lies in shells that aren't named, such as most elements' outer s, or in no orbital, as between the atoms. Most metals' empty p shells aren't projected on, so their neighbours' counts and shares take in part of that weight.", "These states are calculated without spin–orbit coupling, which would split Pt 5d.", "The remaining notes are on the crystal's structure and ground state.", "r²SCAN can give a metal moments that are too large, or that the real one lacks, and can choose the wrong order."], "structure": {"cell": {"a": 3.821, "b": 11.468, "c": 7.358}, "sites": [["Mo", "2a", 0, 0, 0], ["Ni", "2d", 0, 0, 0.5], ["Ni", "4i", 0, 0.3372, 0], ["Ni", "4j", 0, 0.3377, 0.5], ["Pt", "4l", 0, 0.5, 0.2489], ["Pt", "8n", 0, 0.168, 0.2532]], "relaxed_in": "r²SCAN", "starting_structure": "a calculated one from the Open Quantum Materials Database"}, "values": {"filled_shells": {"Mo 4d": {"electrons_per_atom": 5.1, "centre_eV": -3.83, "lower_mark_eV": -6.6, "upper_mark_eV": -0.9}, "Ni 3d": {"electrons_per_atom": 8.8, "centre_eV": -1.94, "lower_mark_eV": -4.2, "upper_mark_eV": -0.6}, "Pt 5d": {"electrons_per_atom": 8.9, "centre_eV": -4.01, "lower_mark_eV": -6.3, "upper_mark_eV": -1.2}}, "states_at_the_fermi_level_per_eV_per_atom": 0.94, "mean_states_per_eV_per_atom_in_ranges_from_the_fermi_level": {"−1.5 to 0 eV": 1.45, "−0.3 to 0 eV": 0.9, "0 to 0.3 eV": 0.98, "0 to 1.5 eV": 0.75}, "shares_at_the_fermi_level_percent": {"Ni 3d": 57, "Pt 5d": 29, "Mo 4d": 6, "the rest": 8}, "states_at_the_fermi_level_per_eV_per_atom_of_its_element": {"Mo 4d": 0.7, "Ni 3d": 1.29, "Pt 5d": 0.54}}, "ground_state": {"method": "r²SCAN", "program": "our DFT code", "energy_above_hull_meV_per_atom": 13, "magnetic_order": "ferromagnetic"}, "notes_on_the_results": {"notes": ["Within 1.5 eV of the Fermi level the density of states, per eV and atom and averaged over about 0.1 eV, is highest (1.96) at −1.25 eV. Within 1.5 eV of the Fermi level it is lowest (0.40) at the upper end of that range."]}, "run_times": {"this_property": ["Our DFT code, r²SCAN single point with density of states (12 atoms, 500 k-points, 2,916-point k-mesh for the density of states, spin-polarised): 2.9 min on 16 vCPUs (AMD EPYC)."]}}